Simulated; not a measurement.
{"step": "MoCl4* → MoCl3* + Cl*", "covered_by": "H*, 6 in the cell, or 5.3 a nm²", "face": "Mo(110)", "about": "Part of a network of reactions for the thermal atomic layer deposition of Mo on itself. The slab was cut from the crystal at rev-vdW-DF2's lattice (a = 3.149 Å), and is 6.7 Å thick, with its lowest 50% of atoms held. In rev-vdW-DF2's tests of this slab with Cl, CO and an adatom, a finer k-mesh than the energies' moved an energy of adsorption by up to 0.03 eV (1.5%), a wider cell (where the site was the same) by 0.02 eV (0.8%), and more held layers by 0.02 eV (0.9%), where the percentages are of those energies' mean size. ", "method": "Plane-wave PAW DFT in our DFT code. rev-vdW-DF2 made the structures and vibrations, from starts that learned potentials proposed, and r²SCAN+rVV10, optB88-vdW and RPBE are single points on those structures. optB88-vdW is close kin to rev-vdW-DF2, so their agreement shows little. RPBE has no dispersion, so it binds large fragments too weakly, to the slab and to each other. A star marks what is adsorbed. Energies are electronic, with no zero-point energy unless they say so. PET-MAD ran with D3 dispersion. The slab is Mo64, with its lowest 32 atoms held, in a cell of 1.12 nm² by 22.5 Å, with a dipole correction. Its k-mesh is 2×2 shifted for structures and 3×3 for energies, which are extrapolated from a Gaussian smearing of 0.2 eV. Each energy had a search for lower electronic states. rev-vdW-DF2's also tested for a magnet, and the other methods have spin only where it found one. In a bond or a structure the slab's atoms are marked (s) and the layer's (l), and z is from the slab's highest atom under the layer alone. Atoms count as bonded within 1.22 times the sum of their covalent radii plus 0.1 Å, and hollows of different stacking aren't told apart. Wavenumbers are with the slab held still, so by the reduced mass the stretch of a bond to one of its atoms is too low, by up to about half where that atom is much the lighter. The layer is held still too, so the stretch of a heavy atom's bond to one of its light atoms can be several times too low. The layer's copies are spectators, and whatever the equation names is added to them. Every structure has that same count, which stay whole on the slab but are arranged anew, and its energy is taken against the layer alone, as its own search arranged it, which needn't be the lowest way. What is added can squeeze the spectators into the rest of a small cell, which can cost more than on a wide face at this coverage. Only a metal atom that is added, bare or in a complex, may bond to spectators, and not if one of its ligands is their like. Any other bond to one counts as another species, and so as another step. Whether such a layer would form, or last at a process's temperature, isn't tested here. Each reactant and product is at its lowest found, in a cell of its own with the whole layer. But MoCl4* was sought by landing the free molecule, so a lower form may lie behind a barrier. A path may pass through such a form, and the values still count from the given one.", "the_layer_alone_in_rev-vdW-DF2": {"copies_by_their_bonds": {"H to 3 Mo": 6}}, "search": "The learned potential PET-MAD began 18 scans and 40 guesses with the bonds half made, tried tops in 64 further arrangements of the spectators, and refined the lowest. DFT tried 3 of its lowest paths, and a lower one may exist. Moves between sites, of the spectators too, are taken to be faster than the step.", "known_errors": ["Against 15 barriers of small molecules on Ru, Rh, Ir and NiAl, derived from measurements (three are those of functionals that match molecular beams, one of them RPBE), the mean absolute error was 0.41 eV (46% of the mean size) in rev-vdW-DF2, 0.50 (55%) in r²SCAN+rVV10, 0.35 (39%) in optB88-vdW and 0.16 (18%) in RPBE. On average rev-vdW-DF2 put the 7 from the gas 0.56 eV (77%) too low, the 5 splittings on the surface 0.29 eV (31%) too low and the 3 recombinations 0.28 eV (22%) too high. In rev-vdW-DF2, 29 differences between them of over 0.2 eV (0.87 on average) were 58% off, and 86% had the right sign. So rev-vdW-DF2 missed our pass mark (0.2 eV and 25%, with differences under 50% off and 85% right in sign). RPBE met it. Trends between faces are barely tested. No measured case had a halogen, a precursor or a large ligand, or was on Mo or a silicide.", "In all 26 whole reactions that were checked against tabulated enthalpies (of metal halides, carbonyls and RuO₄), all four methods put the way from the gaseous precursor to the film too far uphill, by a mean 1.6 to 1.9 eV a molecule (47% to 57% of the mean size). Their spread doesn't show this error, and how it's shared among the steps is unknown.", "That check is of clean faces. Among spectators only two values were checked, water's binding among O on Ru and CO's barrier to burning among O on Rh (with 0.44 of a layer, against the measured 0.5), and the mean absolute error was 0.18 eV (20% of the mean size) in rev-vdW-DF2, 0.33 (37%) in r²SCAN+rVV10, 0.18 (21%) in optB88-vdW and 0.27 (30%) in RPBE. These are too few for a pass.", "A lower arrangement may exist. A fragment that is no step's reactant has seldom had such a start.", "Of 161 random states and tops on covered faces, a search twice as long from another seed found one lower by over 0.1 eV for 29 (18%), by 1.12 eV at most, and only a higher one for 25. It found one for 1 of the 2 that had none.", "In 14 random cases with no spin in the narrower cells, VASP's r²SCAN+rVV10 gave the saddles' heights over their two ends within 0.008 eV of this program's on average (1.0% of their mean size), and 0.04 eV at worst."], "outcome": "The top is a saddle that was converged on DFT's forces, with a negative curvature along its mode. DFT relaxations from its two sides gave the structures before and after it. Those could stop at 0.05 eV/Å, so either may be a shelf and no true minimum.", "top_above_the_reactants_eV": {"covered": {"rev-vdW-DF2": 0.29, "r²SCAN+rVV10": 0.3, "optB88-vdW": 0.3, "RPBE": 0.33, "range": "0.04 eV, 13% of their mean size (0.01 eV without RPBE)"}, "clean": {"rev-vdW-DF2": 0.17, "r²SCAN+rVV10": 0.18, "optB88-vdW": 0.17, "RPBE": 0.16}}, "top_above_the_free_molecule_eV": {"covered": {"rev-vdW-DF2": -5.43, "r²SCAN+rVV10": -5.57, "optB88-vdW": -5.32, "RPBE": -3.22, "range": "2.35 eV, 48% of their mean size (0.25 eV without RPBE)", "signs": "agree"}, "clean": {"rev-vdW-DF2": -5.58, "r²SCAN+rVV10": -5.73, "optB88-vdW": -5.47, "RPBE": -3.43}}, "rise_of_the_top_from_the_clean_face_eV": {"rev-vdW-DF2": 0.14, "r²SCAN+rVV10": 0.16, "optB88-vdW": 0.15, "RPBE": 0.21, "range": "0.07 eV, 42% of their mean size (0.02 eV without RPBE)", "signs": "agree"}, "rates": {"about": "By transition-state theory, at kT/h over the highest in free energy of the top and the two sides, with no tunnelling, diffusion or count of equivalent paths. Where two fragments meet, a constant is per site, and is to be multiplied by both coverages. The adsorbate's atoms vibrate harmonically on a rigid slab, with imaginary modes and those under 50 cm⁻¹ raised to that, which understates the entropy of what is loosely bound. They leave out the layer's own vibrations and the entropy of its arrangements. The products apart have no energy here, so no rise to them is counted.", "°C": [200, 300, 400], "forward": {"rev-vdW-DF2_zero_point_change_to_the_top_eV": -0.01, "rev-vdW-DF2_prefactor_over_the_top_at_300_°C_per_s": "2.6e+12", "log10_rate_constant_per_s": {"rev-vdW-DF2": [9.4, 10.0, 10.4], "r²SCAN+rVV10": [9.3, 9.8, 10.2], "optB88-vdW": [9.3, 9.8, 10.2], "RPBE": [9.0, 9.6, 10.0], "range": [0.4, 0.4, 0.4], "range_without_RPBE": [0.1, 0.2, 0.2]}}, "from_the_gas": {"about": "Of an ideal gas that is trapped at every collision, and then either leaves or takes this step, on 15 sites a nm². It assumes a free way to where the path begins, which may be a ready hole in the layer, so the real chance may be orders of magnitude lower.", "collisions_per_site_and_s_at_10_Pa": [5200.0, 4800.0, 4400.0], "log10_chance_per_collision_if_the_way_in_is_free": {"rev-vdW-DF2": [0.0, 0.0, 0.0], "r²SCAN+rVV10": [0.0, 0.0, 0.0], "optB88-vdW": [0.0, 0.0, 0.0], "RPBE": [0.0, 0.0, 0.0], "range": [0.0, 0.0, 0.0], "range_without_RPBE": [0.0, 0.0, 0.0]}}}, "in_rev-vdW-DF2": {"apart": {"MoCl4*": "Mo to 4 Mo; Cl to 1 Mo (×2); Cl to 2 Mo; Cl to 3 Mo"}, "along_the_path": {"before": {"eV_against_the_top_on_the_structures_mesh": -0.24, "parting_Mo1–Cl4_Å": 2.58, "bonded": "Mo to 4 Mo; Cl to 1 Mo (×2); Cl to 3 Mo (×2)"}, "top": {"eV_against_the_top_on_the_structures_mesh": 0.0, "parting_Mo1–Cl4_Å": 3.27, "bonded": "Mo to 4 Mo; Cl to 1 Mo (×2); Cl to 3 Mo (×2)"}, "after": {"eV_against_the_top_on_the_structures_mesh": -0.5, "parting_Mo1–Cl4_Å": 3.87, "bonded": "Mo to 4 Mo; Cl to 1 Mo (×2); Cl to 3 Mo (×2)"}}, "at_the_top": {"bonds_to_the_slab_Å": {"Mo1–Mo(s)": [2.37, 2.41, 3.19, 3.23], "Cl2–Mo(s)": [2.51], "Cl3–Mo(s)": [2.55, 2.6, 2.63], "Cl4–Mo(s)": [2.54, 2.56, 2.75], "Cl5–Mo(s)": [2.52]}, "own_bonds_Å": {"Mo1–Cl2": 2.43, "Mo1–Cl3": 2.88, "Mo1–Cl5": 2.43}, "bader_charge_e": -1.69, "bader_charges_e": {"Mo1": 0.66, "Cl2": -0.58, "Cl3": -0.59, "Cl4": -0.59, "Cl5": -0.59}, "work_function_eV": {"the_layer_alone": 4.86, "with_it": 4.69}, "wavenumbers_cm-1": "106i 68 73 77 117 130 138 153 174 184 207 214 218 268 301", "to_the_nearest_spectators_Å": ["Cl3–H(l) 3.28", "Cl4–H(l) 3.32", "Cl2–H(l) 3.37"], "structure_Å": "Mo1 0.00 0.00 1.96; Cl2 -2.05 -1.15 2.58; Cl3 -1.75 2.28 2.01; Cl4 2.16 -2.46 1.91; Cl5 2.05 1.13 2.60; Mo(s) 2.28 1.32 0.09; Mo(s) -2.24 -1.28 0.08; Mo(s) 0.49 -1.31 0.05; Mo(s) -0.46 1.34 0.01; Mo(s) -3.20 1.38 0.00; Mo(s) -1.40 3.91 0.01; Mo(s) 3.23 -1.26 -0.08; Mo(s) 1.36 -3.92 -0.01; H(l) 0.12 4.81 1.05; H(l) -0.12 -4.73 1.08; H(l) -4.63 0.42 1.09"}}, "notes": ["Where a top lies below the reactants or the products, the barrier is only the rise to the higher of those."], "doubts": ["The barrier to getting through the layer from the gas has no estimate here, and may be what limits this step.", "Some of these results are doubtful; see the notes after them."], "notes_on_the_results": {"doubts": ["On PET-MAD 19 of 56 starts of MoCl4* broke up, so it may split where it reaches the slab, as most of those starts put it in a ready hole in the layer. Its state is only the lowest that stayed whole.", "In rev-vdW-DF2 4 of 5 starts of MoCl4* on the clean face didn't stay as they were. The lowest of those became MoCl2* + 2 Cl*, 0.98 eV below the given state, which may be short-lived.", "On PET-MAD 63 of 64 starts of MoCl4* on the clean face broke up, so it may split as it lands. Its state is only the lowest that stayed whole."]}, "run_times": ["a search for a fragment's layers with the learned potential PET-MAD (90 atoms): 822 s on 16 vCPUs (AMD EPYC).", "anneals by molecular dynamics, and relaxations with a learned potential, and not DFT (70 atoms): 67 s on one shared H100.", "relaxations with a learned potential, and not DFT (70 atoms): 1 s on one shared H100.", "rev-vdW-DF2 relaxation of a slab in our DFT code, 4 runs (70 atoms): 33 to 42 s each on 16 vCPUs (AMD EPYC).", "rev-vdW-DF2 single point on a slab in our DFT code, with a search for lower electronic states, 3 runs (70 to 75 atoms): 25 to 438 s each on 16 vCPUs (AMD EPYC).", "a search for a fragment's poses with the learned potential PET-MAD (69 atoms): 373 s on 16 vCPUs (AMD EPYC).", "a search for a step's saddles with the learned potential PET-MAD, 2 runs (69 to 75 atoms): 458 to 848 s each on 16 vCPUs (AMD EPYC, Intel Xeon).", "a search for a fragment's poses among spectators with the learned potential PET-MAD (75 atoms): 437 s on 16 vCPUs (AMD EPYC).", "rev-vdW-DF2 search for a saddle and its ends in our DFT code, with the learned potential PET-MAD choosing the steps (75 atoms): 1,425 s on 16 vCPUs (Intel Xeon).", "r²SCAN+rVV10 single point on a slab in our DFT code, with a search for lower electronic states, 2 runs (70 to 75 atoms): 101 to 172 s each on 16 vCPUs (AMD EPYC).", "optB88-vdW single point on a slab in our DFT code, with a search for lower electronic states, 2 runs (70 to 75 atoms): 54 to 70 s each on 16 vCPUs (AMD EPYC).", "RPBE single point on a slab in our DFT code, with a search for lower electronic states, 2 runs (70 to 75 atoms): 43 to 51 s each on 16 vCPUs (AMD EPYC, Intel Xeon).", "rev-vdW-DF2 force constants of an adsorbate by finite differences in our DFT code (75 atoms): 339 s on 16 vCPUs (AMD EPYC)."]}